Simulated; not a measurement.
{"formula": "Cs3Y3ThTe8", "space_group": "R-3m", "property": "Bader charges", "method": {"name": "r²SCAN+rVV10, with Bader's analysis of the density", "program": "our DFT code", "known_error": "In our tests on over 100 crystals, our DFT code's and VASP's mean charges of an element differed by 0.01 e in the median, and by about 0.3 e at most, in perchlorates, where our DFT code's match a calculation with all the electrons."}, "notes": ["Sites are numbered by element in the order of the structure's list, and are given only where an element's atoms differ by 0.05 e or more.", "A Bader charge is not an oxidation state: in a salt it's usually smaller, and in an alloy it also counts how the atoms share the space.", "Our own script averages the atoms' charges, and gives any maximum of the density on a bond between two like atoms of a non-metal or metalloid to those atoms.", "The values leave out spin–orbit coupling.", "The remaining notes are on the crystal's structure and ground state.", "The gap in r²SCAN+rVV10 is typically 20 to 30% too narrow, by our tests.", "With spin–orbit coupling a gap in r²SCAN+rVV10 is usually too narrow, so it needn't be nearer the real one than the gap without."], "structure": {"cell": {"a": 8.934, "c": 26.972}, "sites": [["Cs", "9d", 0.5, 0, 0.5], ["Y", "9e", 0.5, 0, 0], ["Th", "3a", 0, 0, 0], ["Te", "6c", 0, 0, 0.2699], ["Te", "18h", 0.1639, 0.8361, 0.6021]], "relaxed_in": "r²SCAN+rVV10", "starting_structure": "a calculated one from the Alexandria database"}, "values": {"mean_charges_e": {"Cs": 0.78, "Y": 1.88, "Th": 2.07, "Te": -1.25}, "charges_of_unlike_sites_e": {"Te1": -1.31, "Te2": -1.23}, "mean_basin_volumes_Å3": {"Cs": 40.3, "Y": 16.6, "Th": 24.0, "Te": 50.2}}, "ground_state": {"method": "r²SCAN+rVV10", "program": "our DFT code", "energy_above_hull_meV_per_atom": 2, "magnetic_order": "none"}, "notes_on_the_results": {"notes": ["The basins leave out 4% of the cell, where the density is under 0.001 electrons per bohr³."]}, "run_times": {"this_property": ["Our DFT code, r²SCAN+rVV10 single point with Bader charges (15 atoms, 108 k-points): 16 s on 16 vCPUs (Intel Xeon)."]}}